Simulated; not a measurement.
{"formula": "Sc2ZrAs2", "space_group": "P4/mbm", "property": "relaxed structure and formation energy", "method": {"name": "r²SCAN", "program": "dft", "known_error": "On compounds other than oxides and halides in our tests, it missed measured formation enthalpies by 0.06 eV per atom and volumes by 1.6% on average. Its competing phases and elements may have used any of our builds. Put on one zero, their energies agreed within 0.13 meV per atom in nine of ten, but about one magnetic run in fifty ended in another state."}, "notes": ["A learned potential took the relaxation's first steps, and DFT finished it. No distortion of lower symmetry was looked for, except any that an order of spins or orbitals brings, so the crystal may be unstable against one.", "The hull is built from a list of measured and predicted phases of these elements, in the same method. Most of those were relaxed by a learned potential and then loosely by DFT, which in a few left the potential's cell as it was.", "In our tests the cohesive energies of 22 transition metals missed by 0.4 eV per atom on average, and a compound carries its elements' errors in proportion.", "The states at the Fermi level are averaged over about 0.1 eV.", "The formation energy is relative to hcp Sc (ferromagnetic in r²SCAN, unlike the real metal; the moments lower that metal by about 40 meV per Sc atom), ω-Zr (lower in r²SCAN than its usual form) and black As (not its usual form).", "Our list of phases has no other structure of this formula, so none was compared."], "caution": "Some of these results are doubtful; see the notes after them.", "values": {"formation_energy_eV_per_atom": -1.218, "energy_above_hull_meV_per_atom": 83, "cohesive_energy_eV_per_atom": 5.12, "band_gap_eV": 0.0, "states_at_fermi_level_per_eV_per_atom": 0.5, "unenhanced_sommerfeld_coefficient_mJ_per_K2_per_mol_of_atoms": 1.19, "density_g_per_cm3": 5.59, "volume_Å3_per_atom": 19.68, "magnetic_order": "antiferromagnetic", "kind_of_order_is_decided_in_this_method": false, "net_moment_μB_per_formula_unit": 0.0, "dimensions_of_bonding": 3, "is_polar": false, "nearest_neighbours_Å": {"Sc–As": 2.74, "Zr–As": 2.76}, "neighbours": {"Sc": "6 As (2 at 2.74 and 4 at 2.89 Å), 1 Sc at 3.17 Å and 4 Zr at 3.32 Å [distorted ScAs₆ trigonal prism]", "Zr": "4 As at 2.76 Å, 8 Sc at 3.32 Å and 2 Zr at 3.73 Å", "As": "6 Sc (2 at 2.74 and 4 at 2.89 Å), 2 Zr at 2.76 Å and 1 As at 3.09 Å"}, "lowest_mixture_of_other_formulas": [{"formula": "ScAs", "space_group": "Fm-3m", "share_of_atoms": 0.4, "formation_energy_eV_per_atom": -1.593, "structure_is_from": "the Materials Project"}, {"formula": "Sc3As2", "space_group": "Pnma", "share_of_atoms": 0.333, "formation_energy_eV_per_atom": -1.324, "structure_is_from": "the Materials Project"}, {"formula": "Zr3As", "space_group": "P4_2/n", "share_of_atoms": 0.267, "formation_energy_eV_per_atom": -0.834, "structure_is_from": "the Materials Project"}], "energy_above_that_mixture_meV_per_atom": 83}, "structure": {"cell": {"a": 7.265, "c": 3.729}, "sites": [["Sc", "4g", 0.1542, 0.6542, 0], ["Zr", "2b", 0, 0, 0.5], ["As", "4h", 0.3495, 0.8495, 0.5]], "relaxed_in": "r²SCAN", "before_relaxation": {"source": "a calculated one from the Alexandria database", "space_group": "P4/mbm", "cell": {"a": 7.28, "c": 3.717}, "sites": [["Sc", "4g", 0.157, 0.657, 0], ["Zr", "2b", 0, 0, 0.5], ["As", "4h", 0.3535, 0.8535, 0.5]]}}, "notes_on_the_results": {"notes": ["Through its 6 As, Sc shares faces with 3 Sc, edges with 6 Sc and 4 Zr, and corners with 8 Sc (Sc–As–Sc 146°) and 4 Zr. Through its 4 As, Zr shares edges with 8 Sc, and corners with 8 Sc and 4 Zr (Zr–As–Zr 137°).", "The magnetic order is undecided, since the lowest states are too close to rank with confidence. DFT often gives a metal weak moments that the real one lacks, so this one's may not be real."]}, "run_times": {"relaxation_and_ground_state": ["The learned potential PET-MAD, first guess at the structure, which DFT may not use (10 atoms): 11 s on 4 vCPUs (AMD EPYC).", "r²SCAN single point, 10 runs (10 atoms): from 12 s (160 k-points, light settings) to 55 s (160 k-points, spin-polarised, light settings) on 4 vCPUs (Intel Xeon), summing to 4.8 min.", "r²SCAN single point, 13 runs (spin-polarised): from 10 s to 33 s (both of those: 10 atoms, 160 k-points, light settings) on 16 vCPUs, summing to 5.1 min.", "r²SCAN relaxation, 2 runs (10 atoms, spin-polarised): 19 s (180 k-points, 5 steps) and 20 s (448 k-points, 4 steps) on 16 vCPUs (Intel Xeon).", "r²SCAN single point with band energies (10 atoms, 448 k-points, bands at 214 k-points, spin-polarised): 13 s on 16 vCPUs (AMD EPYC).", "Together these used 1.9 vCPU-hours."]}}